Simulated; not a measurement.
{"formula": "Li2Pb3Cl8", "space_group": "C2/m", "property": "refractive index and optical absorption", "method": {"name": "r²SCAN with spin–orbit coupling, by independent particles, with the shift that would give HSE06's gap without the coupling, and without excitons, local fields or phonons", "program": "dft", "known_error": "In our tests it missed 15 measured gaps of compounds of Tl, Pb or Bi by 0.4 eV on average, mostly too low, and eight refractive indices were 4% too high."}, "notes": ["Each transition is smeared by 0.1 eV, which limits how well an onset is placed.", "In our tests on five halides of Tl or Pb, HSE06's gap with the coupling was 0.4 to 1.0 eV narrower than the measured one.", "The remaining notes are on the crystal's structure and ground state.", "Without spin–orbit coupling, the gap in r²SCAN+rVV10 of a halide of Tl or Pb is typically about 10% too narrow.", "With spin–orbit coupling a gap in r²SCAN+rVV10 is usually too narrow, so it needn't be nearer the real one than the gap without."], "structure": {"cell": {"a": 12.673, "b": 8.515, "c": 7.233, "beta": 112.32}, "sites": [["Li", "4i", 0.336, 0, 0.8843], ["Pb", "2a", 0, 0, 0], ["Pb", "4h", 0, 0.2672, 0.5], ["Cl", "4i", 0.1302, 0, 0.7451], ["Cl", "4i", 0.3662, 0, 0.233], ["Cl", "8j", 0.1277, 0.2586, 0.2448]], "relaxed_in": "r²SCAN+rVV10", "starting_structure": "a calculated one from the Alexandria database"}, "values": {"refractive_index_at_long_wavelengths": 1.95, "electronic_permittivity": 3.81, "refractive_index_at_589_nm": 2.02, "refractive_index_at_589_nm_by_polarisation": {"nearly perpendicular to the bc plane": 1.97, "along b": 2.04, "at 5° from c": 2.05}, "birefringence_at_long_wavelengths": 0.072, "birefringence_at_589_nm": 0.081, "abbe_number": 19, "onset_of_direct_absorption_at_1_per_μm_eV": 4.05, "onset_above_band_gap_eV": 0.25, "onset_of_direct_absorption_at_10_per_μm_eV": 4.36, "direct_absorption_at_589_nm_per_μm": 0, "efficiency_of_an_ideal_solar_cell_0.5_μm_thick_by_direct_absorption_percent": 0.0}, "ground_state": {"method": "r²SCAN+rVV10", "program": "dft", "energy_above_hull_meV_per_atom": 86, "magnetic_order": "none"}, "notes_on_the_results": {"notes": ["Every transition is moved up by 0.55 eV, which without the coupling would make the least direct gap 4.33 eV, as in HSE06. The coupling narrows r²SCAN's least direct gap by 0.53 eV, to 3.25 eV, which the shift makes 3.80 eV. It narrows r²SCAN's band gap by 0.53 eV, and the same change turns the 4.33 eV in HSE06 into 3.80 eV.", "The polarisations' onsets lie close together: their spread, from where one reaches 1 per μm to where all do, is 0.05 eV.", "Up to 11 eV, the mean ε₂, smoothed by 0.1 eV, has peaks of 4.3 at 4.7 eV, 6.3 at 6.0 eV, 5.5 at 6.9 eV and 1.8 at 9.3 eV.", "Without the coupling, by the same functional and shift, absorption would reach 1 per μm at 4.65 eV, which is 0.32 eV above its band gap of 4.33 eV; the spread between polarisations would be 0.29 eV; the index at 589 nm would be 1.97; the Abbe number would be 23.7; a film's efficiency would be 0.0%."]}, "run_times": {"this_property": ["r²SCAN single point (13 atoms, 30 k-points): 13 s on 4 vCPUs (Intel Xeon).", "r²SCAN single point (13 atoms, 5×5×5 k-mesh): 11 s on 16 vCPUs (Intel Xeon).", "r²SCAN single point with band energies (13 atoms, 30 k-points, bands at 76 k-points): 11 s on 16 vCPUs (Intel Xeon).", "r²SCAN single point with band energies (13 atoms, 30 k-points, bands at 18 k-points): 18 s on 4 vCPUs (Intel Xeon).", "HSE06 single point with band energies (13 atoms, 18 k-points, bands at 4 k-points): 16 s on 16 vCPUs (Intel Xeon).", "r²SCAN+SOC single point with band energies (13 atoms, 30 k-points, with a search for the band edges over many further k-points): 18 s on 16 vCPUs (AMD EPYC).", "r²SCAN+SOC single point with independent-particle optics (13 atoms, 36 k-points, 972-point k-mesh for the optics, 234 bands): 16 min on 16 vCPUs (Intel Xeon).", "r²SCAN single point with independent-particle optics (13 atoms, 36 k-points, 972-point k-mesh for the optics, 117 bands): 84 s on 16 vCPUs (Intel Xeon).", "r²SCAN single point with independent-particle optics (13 atoms, 48 k-points, 12-point k-mesh for the optics, 117 bands, k·p interpolation between the k-points): 79 s on 4 vCPUs (Intel Xeon).", "Together these used 5.0 vCPU-hours."]}}